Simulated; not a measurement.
{"formula": "SrLa6OsI12", "space_group": "R-3", "property": "Mössbauer parameters", "of": {"nucleus": "189Os"}, "method": {"name": "r²SCAN+rVV10", "program": "dft", "known_error": "In our tests its isomer shifts missed 5 measured ones by 0.18 mm/s on average, of a range of 5.3."}, "notes": ["The parameters are for atoms at rest. They are calculated with harder PAW data than usual. Velocities are for the γ ray of 36.2 keV. The coupling is eQVzz, for the ground level's tabulated quadrupole moment Q of +860 mb (Stone, IAEA, INDC(NDS)-0833, 2021).", "The hyperfine field rests on the calculated magnetic order, leaves out its orbital and dipolar parts, which can be as large, and isn't given as a value. It has hardly been tested at this nucleus, and may be several times off.", "The isomer shift is against a source of ¹⁸⁹Ir, from the density at the nucleus by a straight line that is fitted to the measured shifts of 5 sites. So few sites, none of them in an alloy, make the known error itself unsure, and three of them are complex ions, which we calculated in salts of our own choice. We haven't compared this nucleus's calculated couplings with measured ones.", "Spin–orbit coupling is left out, which can move the gradients at and beside Os and I. In our tests it moved some heavy elements' by next to nothing, and Bi's in Bi₂Se₃ by over half.", "The gradients are those of the magnetic state, whose order, uneven filling of the orbitals or slight distortion can give a site a gradient or an asymmetry that the structure's symmetry forbids.", "The remaining notes are on the crystal's structure and ground state.", "Without a U, r²SCAN+rVV10 can turn an insulating oxide or halide with moments into a metal.", "r²SCAN+rVV10 can give a metal moments that are too large, or that the real one lacks, and can choose the wrong order."], "caution": "The crystal's structure or ground state is in some doubt; see the notes after the results.", "values": {"sites": {"Os": {"isomer_shift_mm_per_s": -3.08, "contact_hyperfine_field_T": null}}}, "structure": {"cell": {"a": 16.047, "c": 11.352}, "sites": [["Sr", "3a", 0, 0, 0], ["La", "18f", 0.0447, 0.1631, 0.3557], ["Os", "3b", 0, 0, 0.5], ["I", "18f", 0.0166, 0.5874, 0.1632], ["I", "18f", 0.0508, 0.1842, 0.8315]], "relaxed_in": "r²SCAN+rVV10", "starting_structure": "a measured one from the Crystallography Open Database"}, "ground_state": {"method": "r²SCAN+rVV10", "program": "dft", "energy_above_hull_meV_per_atom": 0, "magnetic_order": "ferromagnetic", "kind_of_order_is_decided_in_this_method": false}, "notes_on_the_results": {"notes": ["At Os the calculation gives a contact hyperfine field of −65.7 T, counted as positive along the crystal's net spin moment.", "By Löwdin's projections, Os's d orbitals hold 7.00 electrons, and dxy + dx²−y² − (dxz + dyz)/2 − dz² is 0.00, with z along the axis of Vzz. These counts move charge from anions to cations, so they compare only between sites with like neighbours, and to about 0.03 electron. A positive imbalance makes Vzz more positive, but uneven p orbitals, which aren't counted, often outweigh it.", "The remaining notes are on the crystal's structure and ground state.", "The magnetic order is undecided, since a rougher run with opposed spins, which are slight within the atomic spheres, ended near or below parallel spins and wasn't followed up.", "Spin–orbit coupling takes the ground state's density of states at the Fermi level from 0.40 to 0.29 per eV per atom."]}, "run_times": {"this_property": ["r²SCAN+rVV10 single point with electric field gradients, 2 runs (20 atoms, spin-polarised, 800 eV cutoff): 5.1 min (5×5×5 k-mesh) and 19 min (224 k-points) on 16 vCPUs (AMD EPYC).", "r²SCAN+rVV10 single point (20 atoms, 5×5×5 k-mesh, spin-polarised): 2.6 min on 16 vCPUs (AMD EPYC).", "Together these used 7.1 vCPU-hours."]}}